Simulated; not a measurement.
{"series": "A molecule breaks one of a surface atom's bonds (the etchant: HCl; the proton's relay: none; the surface: Ge(111), with one Cl on each top Ge atom; the site: 1; the atom's end groups at first: Cl; the kind of bond: one to the solid; the earlier steps' gas: HCl)", "what_changes": "the number of earlier steps on that atom", "about": "These values are gathered from the members' own records, and the series may have further members that aren't given here. A pair of members is compared in the methods that have both. The methods disagree on it if two put it in opposite orders, each by more than any stated margin, and it's otherwise too close to tell if one is within that margin. Signs are counted likewise. A percentage is null where the mean size is within the margin. Agreement between methods doesn't show that they're right.", "quantities": [{"quantity": "the adsorption energy, in eV", "methods_and_checks": [{"for": ["0, (*Ge)₃GeCl, bond to *Ge (a back bond)", "1, (*Ge)₂GeCl₂, bond to *Ge (a back bond)"], "about": "Plane-wave PAW DFT on slabs in the DFT code, with no zero-point terms. A learned potential proposed the structures, r²SCAN+rVV10 converged them, and any other method is a single point on those. Where 17 saddles from the same search were set against experiments, mostly for small molecules on silicon and metals, r²SCAN+rVV10's energy from the gas was off by 0.38 eV on average (70% of their mean size), and too low in 16. Against seven measured activation energies of eliminations from silanes, halodisilanes and germanes in the gas, r²SCAN+rVV10 with zero-point terms was off by 0.18 eV on average (8%), and missed our mark on the changes between like reactions (0.28 eV off, or about 100% of their mean size). On those molecules ωB97M-V (7%) and CCSD(T) (5%) met our marks. The highest step of one atom's removal didn't predict the measured activation energies of eight whole etches of Si and SiO₂, and missed our mark. Three of those, all by halogens or their atoms, had a stage for which no path to a stable product was found, and the other five were off by 0.8 eV on average (about 80%). RPBE has no dispersion term, so can put a state that dispersion binds, as it does a large adsorbed molecule, far too high. The methods' agreement is therefore also counted without it."}, {"for": ["2, (*Ge)GeCl₃, bond to *Ge (a back bond)"], "about": "Plane-wave PAW DFT on slabs in the DFT code, with no zero-point terms. A learned potential proposed the structures, r²SCAN+rVV10 converged them, and any other method is a single point on those. Where 17 saddles from the same search were set against experiments, mostly for small molecules on silicon and metals, r²SCAN+rVV10's energy from the gas was off by 0.38 eV on average (70% of their mean size), and too low in 16. Against seven measured activation energies of eliminations from silanes, halodisilanes and germanes in the gas, r²SCAN+rVV10 with zero-point terms was off by 0.18 eV on average (8%), and missed our mark on the changes between like reactions (0.28 eV off, or about 100% of their mean size). On those molecules ωB97M-V (7%) and CCSD(T) (5%) met our marks. The highest step of one atom's removal didn't predict the measured activation energies of eight whole etches of Si and SiO₂, and missed our mark. Three of those, all by halogens or their atoms, had a stage for which no path to a stable product was found, and the other five were off by 0.8 eV on average (about 80%). RPBE has no dispersion term, so can put a state that dispersion binds, as it does a large adsorbed molecule, far too high. The methods' agreement is therefore also counted without it. A value “on a cluster” is a hybrid's on the slab, corrected to the named method on a cluster that is cut from it, and so isn't independent of that hybrid's."}], "members": [{"member": "0, (*Ge)₃GeCl, bond to *Ge (a back bond)", "r²SCAN+rVV10": -0.15, "HSE06-D3(BJ)": -0.16, "rev-vdW-DF2": -0.13, "RPBE": 0.05, "ωB97M-V": -0.15}, {"member": "1, (*Ge)₂GeCl₂, bond to *Ge (a back bond)", "note": "Its own record lists a doubt. Its path starts with one bond already parted, for which no saddle was located. Its layer is crowded, and the value includes that strain or its relief.", "r²SCAN+rVV10": -0.17, "HSE06-D3(BJ)": -0.18, "rev-vdW-DF2": -0.15, "RPBE": 0.04}, {"member": "2, (*Ge)GeCl₃, bond to *Ge (a back bond)", "note": "Its own record lists a doubt. One of its states has partly filled levels, and so no true spin state. Earlier steps left its group in a pit, and the value includes the relief of any strain there. Its layer is crowded, and the value includes that strain or its relief.", "r²SCAN+rVV10": -0.18, "HSE06-D3(BJ)": -0.18, "rev-vdW-DF2": -0.15, "RPBE": 0.07, "ωB97M-V on a cluster": -0.17}], "agreement": {"margin": 0.03, "all methods but RPBE and ωB97M-V on a cluster": {"on_each_member's_sign": {"agree": 3, "disagree": 0}, "on_each_pair's_order": {"agree": 0, "disagree": 0, "too_close_to_tell": 3}}, "all methods": {"on_each_member's_sign": {"agree": 0, "disagree": 3}, "on_each_pair's_order": {"agree": 0, "disagree": 0, "too_close_to_tell": 3}}, "HSE06-D3(BJ) against r²SCAN+rVV10": {"on_each_member's_sign": {"agree": 3, "disagree": 0}, "on_each_pair's_order": {"agree": 0, "disagree": 0, "too_close_to_tell": 3}, "mean_difference": -0.00667, "mean_absolute_difference_as_percent_of_the_mean_size": 4.0, "mean_absolute_difference_in_changes_between_members_as_percent_of_their_mean_size": null}, "rev-vdW-DF2 against r²SCAN+rVV10": {"on_each_member's_sign": {"agree": 3, "disagree": 0}, "on_each_pair's_order": {"agree": 0, "disagree": 0, "too_close_to_tell": 3}, "mean_difference": 0.0233, "mean_absolute_difference_as_percent_of_the_mean_size": 14.0, "mean_absolute_difference_in_changes_between_members_as_percent_of_their_mean_size": null}, "RPBE against r²SCAN+rVV10": {"on_each_member's_sign": {"agree": 0, "disagree": 3}, "on_each_pair's_order": {"agree": 0, "disagree": 0, "too_close_to_tell": 3}, "mean_difference": 0.22, "mean_absolute_difference_as_percent_of_the_mean_size": 132.0, "mean_absolute_difference_in_changes_between_members_as_percent_of_their_mean_size": null}}}, {"quantity": "the reaction energy, in eV", "methods_and_checks": [{"for": ["0, (*Ge)₃GeCl, bond to *Ge (a back bond)", "1, (*Ge)₂GeCl₂, bond to *Ge (a back bond)"], "about": "Plane-wave PAW DFT on slabs in the DFT code, with no zero-point terms. A learned potential proposed the structures, r²SCAN+rVV10 converged them, and any other method is a single point on those. Where 17 saddles from the same search were set against experiments, mostly for small molecules on silicon and metals, r²SCAN+rVV10's energy from the gas was off by 0.38 eV on average (70% of their mean size), and too low in 16. Against seven measured activation energies of eliminations from silanes, halodisilanes and germanes in the gas, r²SCAN+rVV10 with zero-point terms was off by 0.18 eV on average (8%), and missed our mark on the changes between like reactions (0.28 eV off, or about 100% of their mean size). On those molecules ωB97M-V (7%) and CCSD(T) (5%) met our marks. The highest step of one atom's removal didn't predict the measured activation energies of eight whole etches of Si and SiO₂, and missed our mark. Three of those, all by halogens or their atoms, had a stage for which no path to a stable product was found, and the other five were off by 0.8 eV on average (about 80%). RPBE has no dispersion term, so can put a state that dispersion binds, as it does a large adsorbed molecule, far too high. The methods' agreement is therefore also counted without it."}, {"for": ["2, (*Ge)GeCl₃, bond to *Ge (a back bond)"], "about": "Plane-wave PAW DFT on slabs in the DFT code, with no zero-point terms. A learned potential proposed the structures, r²SCAN+rVV10 converged them, and any other method is a single point on those. Where 17 saddles from the same search were set against experiments, mostly for small molecules on silicon and metals, r²SCAN+rVV10's energy from the gas was off by 0.38 eV on average (70% of their mean size), and too low in 16. Against seven measured activation energies of eliminations from silanes, halodisilanes and germanes in the gas, r²SCAN+rVV10 with zero-point terms was off by 0.18 eV on average (8%), and missed our mark on the changes between like reactions (0.28 eV off, or about 100% of their mean size). On those molecules ωB97M-V (7%) and CCSD(T) (5%) met our marks. The highest step of one atom's removal didn't predict the measured activation energies of eight whole etches of Si and SiO₂, and missed our mark. Three of those, all by halogens or their atoms, had a stage for which no path to a stable product was found, and the other five were off by 0.8 eV on average (about 80%). RPBE has no dispersion term, so can put a state that dispersion binds, as it does a large adsorbed molecule, far too high. The methods' agreement is therefore also counted without it. A value “on a cluster” is a hybrid's on the slab, corrected to the named method on a cluster that is cut from it, and so isn't independent of that hybrid's."}], "members": [{"member": "0, (*Ge)₃GeCl, bond to *Ge (a back bond)", "r²SCAN+rVV10": 1.14, "HSE06-D3(BJ)": 1.2, "rev-vdW-DF2": 1.18, "RPBE": 2.05, "ωB97M-V": 1.09}, {"member": "1, (*Ge)₂GeCl₂, bond to *Ge (a back bond)", "note": "Its own record lists a doubt. Its layer is crowded, and the value includes that strain or its relief. It's to the lowest product found, which is at another bond or site than the path.", "r²SCAN+rVV10": 0.3, "HSE06-D3(BJ)": 0.44, "rev-vdW-DF2": 0.31, "RPBE": 0.86}, {"member": "2, (*Ge)GeCl₃, bond to *Ge (a back bond)", "note": "Its own record lists a doubt. One of its states has partly filled levels, and so no true spin state. Earlier steps left its group in a pit, and the value includes the relief of any strain there. Its layer is crowded, and the value includes that strain or its relief.", "r²SCAN+rVV10": -1.34, "HSE06-D3(BJ)": -1.2, "rev-vdW-DF2": -1.13, "RPBE": -2.64, "ωB97M-V on a cluster": -1.41}], "agreement": {"margin": 0.03, "all methods but RPBE and ωB97M-V on a cluster": {"on_each_member's_sign": {"agree": 3, "disagree": 0}, "on_each_pair's_order": {"agree": 3, "disagree": 0}}, "all methods": {"on_each_member's_sign": {"agree": 3, "disagree": 0}, "on_each_pair's_order": {"agree": 3, "disagree": 0}}, "HSE06-D3(BJ) against r²SCAN+rVV10": {"on_each_member's_sign": {"agree": 3, "disagree": 0}, "on_each_pair's_order": {"agree": 3, "disagree": 0}, "mean_difference": 0.113, "mean_absolute_difference_as_percent_of_the_mean_size": 12.2, "mean_absolute_difference_in_changes_between_members_as_percent_of_their_mean_size": 3.2}, "rev-vdW-DF2 against r²SCAN+rVV10": {"on_each_member's_sign": {"agree": 3, "disagree": 0}, "on_each_pair's_order": {"agree": 3, "disagree": 0}, "mean_difference": 0.0867, "mean_absolute_difference_as_percent_of_the_mean_size": 9.4, "mean_absolute_difference_in_changes_between_members_as_percent_of_their_mean_size": 8.1}, "RPBE against r²SCAN+rVV10": {"on_each_member's_sign": {"agree": 3, "disagree": 0}, "on_each_pair's_order": {"agree": 3, "disagree": 0}, "mean_difference": 0.0567, "mean_absolute_difference_as_percent_of_the_mean_size": 99.6, "mean_absolute_difference_in_changes_between_members_as_percent_of_their_mean_size": 89.1}}}]}